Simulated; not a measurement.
{"formula": "Rb2PdH4", "space_group": "P4_2/mnm", "property": "phonon spectrum", "method": {"name": "harmonic phonons by finite displacements in r²SCAN", "program": "The DFT code for the forces and phonopy 4.13 for the interpolation, with our own scripts for the force constants and sums", "known_error": "In our tests of r²SCAN on insulators without moments, the highest optical frequency at Γ, without any longitudinal shift, was typically 1.3% from the measured one (91 crystals) and the entropy at 298 K 1.2% (62), with nine in ten within about 6 and 4%, but one soft polar mode was 30% too low."}, "notes": ["The force constants are from frozen waves at 8 distinct wavevectors, on a superlattice that is at least 16 Å across.", "The LO–TO splitting is from Born charges and ε∞ found by perturbation theory with r²SCAN.", "The sums over the modes are given whether or not the crystal survives to each temperature, and leave out anharmonicity and thermal expansion.", "An instability between the calculated wavevectors could be missed, as could a weak one to a uniform strain.", "The Debye temperature is that of a Debye spectrum with the same mean frequency, and can lie far from the usual one, which rests on the sound waves.", "The dispersion's lines are in the reciprocal axes of the conventional cell, and run from Γ up to the wave that doubles the primitive cell. A point with * is interpolated, which is least sure for the lowest branches, and can make a real mode imaginary. At ζ = 0 the longitudinal modes have their shift for that direction.", "The remaining notes are on the crystal's structure and ground state.", "The gap in r²SCAN is typically 20 to 30% too narrow, by our tests."], "values": {"has_imaginary_modes": false, "highest_frequency_cm-1": 1874, "optical_frequencies_at_gamma_cm-1": [46, 46, 50, 57, 57, 59, 75, 75, 87, 90, 90, 92, 92, 102, 102, 391, 403, 403, 418, 418, 432, 789, 789, 794, 799, 808, 808, 810, 810, 814, 814, 1509, 1509, 1520, 1540, 1852, 1859, 1872, 1874], "frequencies_at_zone_boundary_cm-1": {"Z": [25, 25, 27, 27, 49, 49, 57, 57, 64, 64, 77, 77, 91, 91, 101, 101, 115, 115, 403, 403, 412, 412, 418, 418, 789, 789, 798, 798, 808, 808, 810, 810, 814, 814, 1509, 1509, 1567, 1567, 1856, 1856, 1872, 1872], "R": [36, 36, 40, 40, 58, 58, 67, 67, 73, 73, 81, 81, 86, 86, 90, 90, 102, 102, 396, 396, 404, 404, 440, 440, 792, 792, 797, 797, 810, 810, 813, 813, 817, 817, 1490, 1490, 1562, 1562, 1855, 1855, 1872, 1872], "X": [38, 38, 41, 41, 63, 63, 66, 66, 69, 69, 73, 73, 85, 85, 93, 93, 107, 107, 402, 402, 404, 404, 431, 431, 793, 793, 797, 797, 809, 809, 813, 813, 818, 818, 1523, 1523, 1528, 1528, 1855, 1855, 1873, 1873], "M": [50, 50, 51, 51, 56, 56, 58, 58, 60, 60, 84, 84, 91, 91, 98, 98, 103, 103, 378, 378, 405, 405, 443, 443, 796, 796, 797, 797, 811, 811, 813, 813, 820, 820, 1516, 1516, 1517, 1517, 1856, 1856, 1874, 1874], "A": [50, 50, 58, 58, 58, 58, 61, 61, 63, 63, 81, 81, 92, 92, 94, 94, 99, 99, 378, 378, 405, 405, 444, 444, 795, 795, 798, 798, 810, 810, 813, 813, 821, 821, 1516, 1516, 1524, 1524, 1856, 1856, 1873, 1873]}, "dispersion_cm-1": {"(ζ, 0, 0)": {"ζ = 0": [0, 0, 0, 46, 46, 51, 57, 57, 59, 75, 75, 87, 90, 90, 92, 96, 102, 130, 391, 403, 403, 418, 418, 432, 789, 793, 794, 799, 808, 808, 810, 811, 814, 820, 1509, 1520, 1540, 1544, 1852, 1859, 1872, 1874], "ζ = 1/4*": [20, 22, 38, 48, 52, 53, 56, 63, 66, 72, 75, 86, 86, 86, 90, 95, 101, 124, 391, 404, 404, 420, 424, 425, 790, 794, 795, 799, 808, 809, 812, 812, 815, 820, 1518, 1519, 1533, 1538, 1853, 1857, 1872, 1873], "ζ = 1/2": [38, 38, 41, 41, 63, 63, 66, 66, 69, 69, 73, 73, 85, 85, 93, 93, 107, 107, 402, 402, 404, 404, 431, 431, 793, 793, 797, 797, 809, 809, 813, 813, 818, 818, 1523, 1523, 1528, 1528, 1855, 1855, 1873, 1873]}, "(ζ, ζ, 0)": {"ζ = 0": [0, 0, 0, 46, 46, 51, 57, 57, 59, 75, 75, 87, 90, 90, 92, 96, 102, 130, 391, 403, 403, 418, 418, 432, 789, 793, 794, 799, 808, 808, 810, 811, 814, 820, 1509, 1520, 1540, 1544, 1852, 1859, 1872, 1874], "ζ = 1/4": [27, 29, 49, 55, 55, 58, 60, 62, 63, 69, 72, 85, 86, 86, 88, 96, 100, 123, 385, 404, 404, 407, 430, 431, 793, 795, 795, 798, 809, 809, 812, 813, 817, 820, 1512, 1518, 1528, 1537, 1854, 1858, 1873, 1873], "ζ = 1/2": [50, 50, 51, 51, 56, 56, 58, 58, 60, 60, 84, 84, 91, 91, 98, 98, 103, 103, 378, 378, 405, 405, 443, 443, 796, 796, 797, 797, 811, 811, 813, 813, 820, 820, 1516, 1516, 1517, 1517, 1856, 1856, 1874, 1874]}, "(0, 0, ζ)": {"ζ = 0": [0, 0, 0, 46, 46, 51, 57, 57, 59, 75, 75, 90, 90, 92, 92, 102, 102, 122, 391, 403, 403, 418, 418, 432, 789, 789, 794, 800, 808, 808, 810, 810, 814, 814, 1509, 1509, 1540, 1588, 1852, 1859, 1872, 1874], "ζ = 1/4*": [13, 13, 25, 39, 39, 53, 59, 61, 61, 71, 76, 76, 91, 91, 101, 101, 104, 120, 397, 403, 403, 418, 418, 426, 789, 789, 795, 800, 808, 808, 810, 810, 814, 814, 1509, 1509, 1548, 1583, 1853, 1858, 1872, 1873], "ζ = 1/2": [25, 25, 27, 27, 49, 49, 57, 57, 64, 64, 77, 77, 91, 91, 101, 101, 115, 115, 403, 403, 412, 412, 418, 418, 789, 789, 798, 798, 808, 808, 810, 810, 814, 814, 1509, 1509, 1567, 1567, 1856, 1856, 1872, 1872]}}, "density_of_states": {"bin_width_cm-1": 100, "percent_of_modes": [38, 5, 0, 3, 11, 0, 0, 10, 14, 0, 0, 0, 0, 0, 1, 8, 0, 0, 10]}, "mean_frequency_cm-1": 604, "mean_frequency_by_element_cm-1": {"Rb": 67, "Pd": 107, "H": 996}, "debye_temperature_of_the_mean_frequency_K": 1158, "widest_gap_cm-1": 669, "branch_groups": [{"branches": 18, "range_cm-1": [0, 130], "kinetic_energy_percent": {"Rb": 66, "Pd": 32}}, {"branches": 6, "range_cm-1": [377, 444], "kinetic_energy_percent": {"H": 99}}, {"branches": 4, "range_cm-1": [789, 800], "kinetic_energy_percent": {"H": 99}}, {"branches": 6, "range_cm-1": [808, 821], "kinetic_energy_percent": {"H": 99}}, {"branches": 4, "range_cm-1": [1490, 1588], "kinetic_energy_percent": {"H": 98}}, {"branches": 2, "range_cm-1": [1852, 1859], "kinetic_energy_percent": {"H": 100}}, {"branches": 2, "range_cm-1": [1872, 1874], "kinetic_energy_percent": {"H": 100}}], "zero_point_energy_meV_per_atom": 112.2, "vibrational_free_energy_meV_per_atom": {"50 K": 111, "100 K": 107, "200 K": 90, "298 K": 67, "600 K": -33, "1000 K": -212}, "vibrational_entropy_J_per_K_mol_atoms": {"50 K": 5.6, "100 K": 11.8, "200 K": 19.7, "298 K": 25.3, "600 K": 37.5, "1000 K": 48.3}, "isochoric_heat_capacity_J_per_K_mol_atoms": {"50 K": 7.6, "100 K": 10.1, "200 K": 12.9, "298 K": 15.2, "600 K": 19.8, "1000 K": 22.4}, "isochoric_specific_heat_at_298_K_J_per_g_K": 0.378, "mean_on_site_force_constant_N_per_m": {"Rb": 27, "Pd": 294, "H": 75}, "rms_displacement_along_one_axis_at_298_K_Å": {"Rb": 0.175, "Pd": 0.149, "H": 0.22}, "rms_displacement_along_one_axis_at_0_K_Å": {"Rb": 0.058, "Pd": 0.049, "H": 0.156}, "rms_displacement_by_axis_at_298_K_Å": {"Rb": {"c": 0.184, "perpendicular to c": 0.17}, "Pd": {"c": 0.155, "perpendicular to c": 0.146}, "H": {"c": 0.207, "perpendicular to c": 0.226}}}, "structure": {"cell": {"a": 5.867, "c": 8.57}, "sites": [["Rb", "4d", 0, 0.5, 0.25], ["Pd", "2a", 0, 0, 0], ["H", "4e", 0, 0, 0.1921], ["H", "4f", 0.1987, 0.1987, 0]], "relaxed_in": "r²SCAN", "starting_structure": "a measured one, of the deuterated compound, from the Crystallography Open Database"}, "ground_state": {"method": "r²SCAN", "program": "dft", "energy_above_hull_meV_per_atom": 0, "magnetic_order": "none"}, "notes_on_the_results": {"notes": ["The optical frequencies at Γ are without the shift of the longitudinal modes, which takes none above the highest.", "The zone's boundary is listed only where a wave doubles the cell. The softest mode there has 69% of its kinetic energy on Rb and 30% on Pd, and moves the atoms mostly perpendicular to c. Rb moves furthest."]}, "run_times": {"this_property": ["r²SCAN single point, 9 runs (14 atoms, 64 k-points): 11 to 22 s each on 4 vCPUs (AMD EPYC), summing to 2.9 min.", "r²SCAN single point, 38 runs: from 9 s (28 atoms, 32 k-points) to 31 s (56 atoms, 16 k-points) on 16 vCPUs (AMD EPYC), summing to 11 min.", "r²SCAN DFPT permittivity and Born charges with their ground state (14 atoms, 36 k-points, further k-points of its own for the field's response): 10 s on 16 vCPUs (AMD EPYC).", "phonopy, phonon spectrum and thermal properties from given force constants (14 atoms): 3 s on 4 vCPUs (Intel Xeon).", "phonopy, phonon density of states from given force constants (14 atoms): 2 s on 4 vCPUs (Intel Xeon).", "phonopy, phonon dispersion from given force constants (14 atoms): 1 s on 4 vCPUs (Intel Xeon).", "Together these used 3.2 vCPU-hours."]}}